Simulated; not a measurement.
{"step": "Ni(cyclo[CCHCHCHCH])(Cp)* → Ni(Cp)* + cyclo[CCHCHCHCH]*", "abbreviations": {"Cp": "cyclopentadienyl, C5H5"}, "face": "NiSi₂(111)", "about": "Part of a network of reactions for the thermal atomic layer deposition of NiSi2 on itself. The slab was cut from the crystal at rev-vdW-DF2's lattice (a = 5.437 Å), and is 10.9 Å thick, with its lowest 50% of atoms held and Si outermost. In rev-vdW-DF2 it had the lowest surface energy of 18 endings of 9 low-index faces that aren't polar, each in its smallest cell, at chemical potentials midway between those of the film's equilibria with its two neighbouring solids. In rev-vdW-DF2's tests of this slab with Cl, CO and an adatom, a finer k-mesh than the energies' moved an energy of adsorption by up to 0.02 eV (2.5%), a wider cell (where the site was the same) by 0.009 eV (1.1%), and more held layers by 0.01 eV (1.2%), where the percentages are of those energies' mean size.", "method": "Plane-wave PAW DFT in our DFT code. rev-vdW-DF2 made the structures and vibrations, from starts that learned potentials proposed, and r²SCAN+rVV10, optB88-vdW and RPBE are single points on those structures. optB88-vdW is close kin to rev-vdW-DF2, so their agreement shows little, and RPBE has no dispersion, so it binds large fragments too weakly. A star marks what is adsorbed. Each fragment is alone in its cell on a clean face, where a film that grows is crowded and rough. Energies are electronic, with no zero-point energy unless they say so. The slab is Ni48Si96, with its lowest 72 atoms held, in a cell of 1.54 nm² by 27.5 Å, with a dipole correction. Its k-mesh is 2×2 shifted for structures and 2×2 shifted for energies, which are extrapolated from a Gaussian smearing of 0.2 eV. Each energy had a search for lower electronic states. rev-vdW-DF2's also tested for a magnet, and the other methods have spin only where it found one. Wavenumbers are with the slab held still, so by the reduced mass the stretch of a bond to one of its atoms is too low, by up to about half where that atom is much the lighter. Reactants and products are each at their lowest found, and apart, from runs that aren't among those timed here. Atoms count as bonded within 1.22 times the sum of their covalent radii plus 0.1 Å, and hollows of different stacking aren't told apart.", "search": "The learned potential PET-MAD began 32 scans, and refined the lowest, which it also tried at 24 other places. Another learned potential climbed from 32 copies of the lowest tops. DFT tried 3 of the lowest paths, and a lower one may exist. Moves between sites and conformers are taken to be faster than the step. One calculator jumped between all these structures, which is the likely cause of any warning on its trajectory's energy.", "known_errors": ["Against 15 barriers of small molecules on Ru, Rh, Ir and NiAl, derived from measurements (three are those of functionals that match molecular beams, one of them RPBE), the mean absolute error was 0.41 eV (46% of the mean size) in rev-vdW-DF2, 0.50 (55%) in r²SCAN+rVV10, 0.35 (39%) in optB88-vdW and 0.16 (18%) in RPBE. On average rev-vdW-DF2 put the 7 from the gas 0.56 eV (77%) too low, the 5 splittings on the surface 0.29 eV (31%) too low and the 3 recombinations 0.28 eV (22%) too high. In rev-vdW-DF2, 29 differences between them of over 0.2 eV (0.87 on average) were 58% off, and 86% had the right sign. So rev-vdW-DF2 missed our pass mark (0.2 eV and 25%, with differences under 50% off and 85% right in sign). RPBE met it. Trends between faces are barely tested. No measured case had a halogen, a precursor or a large ligand, or was on Mo or a silicide.", "In all 26 whole reactions that were checked against tabulated enthalpies (of metal halides, carbonyls and RuO₄), all four methods put the way from the gaseous precursor to the film too far uphill, by a mean 1.6 to 1.9 eV a molecule (47% to 57% of the mean size). Their spread doesn't show this error, and how it's shared among the steps is unknown.", "A random 162 steps were searched again on PET-MAD alone, about three times as hard and from another seed. In rev-vdW-DF2 its top was over 0.1 eV lower (about 14% of a typical barrier) in 24, and that much higher in 11. Only 10 of the lower ones were converged saddles that lead to the products, and those were at most 0.5 eV lower.", "As a test of the program alone, VASP made r²SCAN+rVV10 single points on the same structures for 1099 steps of smaller fragments without spin. Its barriers differed from our DFT code's by a mean 0.004 eV (0.6% of their mean size), and by at most 0.03."], "outcome": "The top is a saddle that was converged on DFT's forces, with a negative curvature along its mode. DFT relaxations from its two sides gave the structures before and after it. Those could stop at 0.05 eV/Å, so either may be a shelf and no true minimum.", "top_above_the_reactants_eV": {"rev-vdW-DF2": 0.23, "r²SCAN+rVV10": 0.24, "optB88-vdW": 0.25, "RPBE": 0.48, "range": "0.25 eV, 83% of their mean size (0.02 eV without RPBE)"}, "reaction_energy_eV": {"rev-vdW-DF2": -0.8, "r²SCAN+rVV10": -0.89, "optB88-vdW": -0.65, "RPBE": -0.64, "range": "0.25 eV, 34% of their mean size (0.24 eV without RPBE)", "signs": "agree"}, "rates": {"about": "By transition-state theory, at kT/h over the highest in free energy of the top and the two sides, with no tunnelling, diffusion or count of equivalent paths. Where two fragments meet, a constant is per site, and is to be multiplied by both coverages. The adsorbate's atoms vibrate harmonically on a rigid slab, with imaginary modes and those under 50 cm⁻¹ raised to that, which understates the entropy of what is loosely bound.", "°C": [200, 300, 400], "forward": {"rev-vdW-DF2_zero_point_change_to_the_top_eV": -0.01, "rev-vdW-DF2_prefactor_over_the_top_at_300_°C_per_s": "1.2e+12", "log10_rate_constant_per_s": {"rev-vdW-DF2": [9.7, 10.1, 10.4], "r²SCAN+rVV10": [9.6, 10.0, 10.3], "optB88-vdW": [9.5, 10.0, 10.3], "RPBE": [7.1, 8.0, 8.6], "range": [2.6, 2.1, 1.8], "range_without_RPBE": [0.2, 0.1, 0.1]}}, "backward": {"rev-vdW-DF2_zero_point_change_to_the_top_eV": -0.03, "rev-vdW-DF2_prefactor_over_the_top_at_300_°C_per_s": "1.1e+13", "log10_rate_constant_per_s": {"rev-vdW-DF2": [2.3, 4.2, 5.6], "r²SCAN+rVV10": [1.3, 3.4, 4.8], "optB88-vdW": [3.7, 5.4, 6.6], "RPBE": [1.4, 3.5, 4.9], "range": [2.4, 2.0, 1.8], "range_without_RPBE": [2.4, 2.0, 1.8]}}}, "in_rev-vdW-DF2": {"apart": {"Ni(cyclo[CCHCHCHCH])(Cp)*": "Ni to 1 Ni and 2 Si; C to 1 Si (×2)", "Ni(Cp)*": "Ni to 3 Ni and 4 Si; C to 1 Si", "cyclo[CCHCHCHCH]*": "C to 1 Ni and 1 Si; C to 1 Si (×2)"}, "along_the_path": {"before": {"eV_against_the_top_on_the_structures_mesh": -0.02, "parting_Ni1–C17_Å": 2.21, "bonded": "Ni to 1 Ni and 2 Si; C to 1 Si (×3)"}, "top": {"eV_against_the_top_on_the_structures_mesh": 0.0, "parting_Ni1–C17_Å": 2.59, "bonded": "Ni to 1 Ni and 2 Si; C to 1 Si (×3)"}, "after": {"eV_against_the_top_on_the_structures_mesh": -0.19, "parting_Ni1–C17_Å": 4.04, "bonded": "Ni to 1 Ni and 3 Si; C to 1 Si (×3)"}}, "at_the_top": {"bonds_to_the_slab_Å": {"Ni1–Si(s)": [2.34, 2.38], "Ni1–Ni(s)": [2.52], "C8–Si(s)": [1.96], "C12–Si(s)": [1.9], "C19–Si(s)": [1.98]}, "own_bonds_Å": {"Ni1–C4": 2.06, "C2–C4": 1.46, "Ni1–C6": 2.2, "C4–C6": 1.41, "C6–C8": 1.5, "C2–C10": 1.36, "C8–C10": 1.49, "C12–C13": 1.38, "C13–C15": 1.44, "C15–C17": 1.38, "C12–C19": 1.54, "C17–C19": 1.49}, "bader_charge_e": -1.77, "bader_charges_e": {"Ni1": 0.13, "C2": -0.05, "C4": -0.13, "C6": -0.1, "C8": -0.56, "C10": -0.05, "C12": -0.71, "C13": -0.04, "C15": -0.05, "C17": -0.09, "C19": -0.55}, "work_function_eV": {"clean": 4.74, "with_it": 4.09}, "d_band_centre_of_the_bonded_atoms_when_clean_eV": -2.66, "largest_move_of_a_slab_atom_Å": 0.24, "wavenumbers_cm-1": "36i 75 82 107 127 132 153 164 182 191 220 270 276 307 326 530 561 594 626 709 718 754 782 787 801 815 822 866 878 890 894 916 949 956 974 978 1003 1039 1051 1070 1093 1120 1180 1203 1253 1329 1344 1363 1383 1468 1503 2898 2905 3076 3090 3104 3107 3109 3129 3157", "structure_Å": "Ni1 0.00 0.00 1.53; C2 1.69 1.09 3.37; H3 1.35 1.95 3.95; C4 1.01 -0.21 3.31; H5 0.27 -0.56 4.04; C6 1.73 -1.03 2.42; H7 1.64 -2.11 2.35; C8 2.94 -0.28 1.95; H9 3.89 -0.80 2.18; C10 2.81 1.06 2.60; H11 3.51 1.87 2.45; C12 -3.12 2.47 1.48; C13 -2.08 2.78 2.34; H14 -1.64 3.78 2.45; C15 -1.60 1.60 3.00; H16 -0.86 1.60 3.79; C17 -2.32 0.50 2.57; H18 -2.32 -0.49 3.01; C19 -3.40 0.97 1.65; H20 -4.39 0.81 2.13; Ni(s) 0.81 -0.12 -0.84; Si(s) -0.30 1.74 0.00; Si(s) -0.38 -1.89 0.15; Si(s) 2.99 -0.13 -0.01; Si(s) -3.69 3.62 0.07; Si(s) -3.64 -0.03 -0.04"}}, "notes": ["Whatever has over nine atoms other than H is in a wider cell than the rest. Each energy is taken against its own cell's clean slab."], "run_times": ["a search for a fragment's poses with the learned potential PET-MAD (164 atoms): 1,600 s on 16 vCPUs (AMD EPYC).", "a search for a step's saddles with the learned potential PET-MAD (164 atoms): 2,346 s on 16 vCPUs (AMD EPYC).", "rev-vdW-DF2 search for a saddle and its ends in our DFT code, with the learned potential PET-MAD choosing the steps (164 atoms): 3,603 s on 16 vCPUs (AMD EPYC).", "rev-vdW-DF2 relaxation of a slab in our DFT code (144 atoms): 56 s on 16 vCPUs (AMD EPYC).", "rev-vdW-DF2 single point on a slab in our DFT code, with a search for lower electronic states, 3 runs (144 to 164 atoms): 54 to 486 s each on 16 vCPUs (AMD EPYC).", "r²SCAN+rVV10 single point on a slab in our DFT code, with a search for lower electronic states, 2 runs (144 to 164 atoms): 441 to 492 s each on 16 vCPUs (Intel Xeon).", "optB88-vdW single point on a slab in our DFT code, with a search for lower electronic states, 2 runs (144 to 164 atoms): 44 to 56 s each on 16 vCPUs (AMD EPYC).", "RPBE single point on a slab in our DFT code, with a search for lower electronic states, 2 runs (144 to 164 atoms): 52 to 66 s each on 16 vCPUs (AMD EPYC, Intel Xeon).", "searches for saddles and their ends with a learned potential, and not DFT (164 atoms): 53 s on one shared H100.", "rev-vdW-DF2 force constants of an adsorbate by finite differences in our DFT code, 4 runs (164 atoms): 880 to 1,262 s each on 16 vCPUs (AMD EPYC, Intel Xeon)."]}